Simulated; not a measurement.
{"formula": "Zn2Ge3O8", "space_group": "C2/m", "property": "shifts of the vibrations at Γ with pressure", "method": {"name": "harmonic modes at Γ, from force constants by perturbation theory in r²SCAN, in cells with 2% less and more volume, with the shape and atoms relaxed", "program": "The DFT code, with our own scripts for the modes and their slopes", "known_error": "In our tests on 14 insulators without moments, half of 62 measured slopes, all under 10 cm⁻¹ per GPa, were met within 0.4, and nine in ten within 1.1."}, "notes": ["A Grüneisen parameter is −d ln ν/d ln V, and a slope is that times the frequency over the bulk modulus, both at zero pressure and 0 K.", "In our tests, two codes' Grüneisen parameters differed by up to 0.15 for lines above 170 cm⁻¹, and mostly by up to 0.4 for those from 90 to 150, and none under 90 was compared. For a line near 90 cm⁻¹ that pressure softens fast, they were −5.9 and −4.4.", "Polar modes are taken at their transverse frequencies.", "The cell's angles change too, so the axes' changes needn't add up to the volume's.", "The remaining notes are on the crystal's structure and ground state.", "The gap in r²SCAN is typically 20 to 30% too narrow, by our tests."], "caution": "The crystal's structure or ground state is in some doubt; see the notes after the results.", "values": {"highest_mode_slope_cm-1_per_GPa": 4.8, "highest_mode_gruneisen_parameter": 1.06, "least_gruneisen_parameter_of_modes_from_50_cm-1": 0.73, "modes": [{"frequency_cm-1": 131, "symmetry": "Ag", "allowed_in": "Raman", "gruneisen_parameter": 2.1, "slope_cm-1_per_GPa": 1.6, "kinetic_energy_and_motion": "Zn 98%"}, {"frequency_cm-1": 155, "symmetry": "Au", "allowed_in": "infrared", "gruneisen_parameter": 1.5, "slope_cm-1_per_GPa": 1.4, "kinetic_energy_and_motion": "Zn 64%, Ge 29%"}, {"frequency_cm-1": 157, "symmetry": "Bg", "allowed_in": "Raman", "gruneisen_parameter": 0.9, "slope_cm-1_per_GPa": 0.8, "kinetic_energy_and_motion": "Ge 57%, Zn 38%"}, {"frequency_cm-1": 165, "symmetry": "Bu", "allowed_in": "infrared", "gruneisen_parameter": 2.0, "slope_cm-1_per_GPa": 1.9, "kinetic_energy_and_motion": "Zn 59%, Ge 26%, O 15%"}, {"frequency_cm-1": 193, "symmetry": "Ag", "allowed_in": "Raman", "gruneisen_parameter": 1.64, "slope_cm-1_per_GPa": 1.9, "kinetic_energy_and_motion": "Zn 91%"}, {"frequency_cm-1": 196, "symmetry": "Bg", "allowed_in": "Raman", "gruneisen_parameter": 1.52, "slope_cm-1_per_GPa": 1.8, "kinetic_energy_and_motion": "Ge 52%, Zn 29%, O 19%"}, {"frequency_cm-1": 203, "symmetry": "Bu", "allowed_in": "infrared", "gruneisen_parameter": 1.08, "slope_cm-1_per_GPa": 1.3, "kinetic_energy_and_motion": "Ge 77%"}, {"frequency_cm-1": 222, "symmetry": "Bu", "allowed_in": "infrared", "gruneisen_parameter": 1.86, "slope_cm-1_per_GPa": 2.5, "kinetic_energy_and_motion": "Zn 58%, Ge 25%, O 16%"}, {"frequency_cm-1": 250, "symmetry": "Au", "allowed_in": "infrared", "gruneisen_parameter": 1.08, "slope_cm-1_per_GPa": 1.6, "kinetic_energy_and_motion": "Ge 85%"}, {"frequency_cm-1": 266, "symmetry": "Bg", "allowed_in": "Raman", "gruneisen_parameter": 1.57, "slope_cm-1_per_GPa": 2.5, "kinetic_energy_and_motion": "Ge 63%, Zn 19%, O 18%"}, {"frequency_cm-1": 299, "symmetry": "Bg", "allowed_in": "Raman", "gruneisen_parameter": 1.16, "slope_cm-1_per_GPa": 2.1, "kinetic_energy_and_motion": "O 72%; stretches Zn–O"}, {"frequency_cm-1": 301, "symmetry": "Ag", "allowed_in": "Raman", "gruneisen_parameter": 0.78, "slope_cm-1_per_GPa": 1.4, "kinetic_energy_and_motion": "O 90%"}, {"frequency_cm-1": 343, "symmetry": "Au", "allowed_in": "infrared", "gruneisen_parameter": 1.98, "slope_cm-1_per_GPa": 4.0, "kinetic_energy_and_motion": "O 98%; stretches Zn–O"}, {"frequency_cm-1": 354, "symmetry": "Bu", "allowed_in": "infrared", "gruneisen_parameter": 1.15, "slope_cm-1_per_GPa": 2.4, "kinetic_energy_and_motion": "O 75%, Ge 19%"}, {"frequency_cm-1": 385, "symmetry": "Bu", "allowed_in": "infrared", "gruneisen_parameter": 0.94, "slope_cm-1_per_GPa": 2.2, "kinetic_energy_and_motion": "Ge 60%, O 38%"}, {"frequency_cm-1": 393, "symmetry": "Ag", "allowed_in": "Raman", "gruneisen_parameter": 0.97, "slope_cm-1_per_GPa": 2.3, "kinetic_energy_and_motion": "Ge 69%, O 28%"}, {"frequency_cm-1": 398, "symmetry": "Bg", "allowed_in": "Raman", "gruneisen_parameter": 1.2, "slope_cm-1_per_GPa": 2.9, "kinetic_energy_and_motion": "O 94%; stretches Ge–O"}, {"frequency_cm-1": 433, "symmetry": "Bu", "allowed_in": "infrared", "gruneisen_parameter": 1.25, "slope_cm-1_per_GPa": 3.2, "kinetic_energy_and_motion": "O 70%, Ge 28%"}, {"frequency_cm-1": 433, "symmetry": "Au", "allowed_in": "infrared", "gruneisen_parameter": 1.36, "slope_cm-1_per_GPa": 3.5, "kinetic_energy_and_motion": "O 72%, Ge 27%; stretches Ge–O"}, {"frequency_cm-1": 443, "symmetry": "Bu", "allowed_in": "infrared", "gruneisen_parameter": 0.81, "slope_cm-1_per_GPa": 2.1, "kinetic_energy_and_motion": "O 72%, Ge 26%; stretches Ge–O"}, {"frequency_cm-1": 446, "symmetry": "Ag", "allowed_in": "Raman", "gruneisen_parameter": 0.92, "slope_cm-1_per_GPa": 2.5, "kinetic_energy_and_motion": "O 89%"}, {"frequency_cm-1": 447, "symmetry": "Bg", "allowed_in": "Raman", "gruneisen_parameter": 1.45, "slope_cm-1_per_GPa": 3.9, "kinetic_energy_and_motion": "O 99%; stretches Ge–O"}, {"frequency_cm-1": 486, "symmetry": "Au", "allowed_in": "infrared", "gruneisen_parameter": 1.44, "slope_cm-1_per_GPa": 4.2, "kinetic_energy_and_motion": "O 97%; stretches Ge–O"}, {"frequency_cm-1": 516, "symmetry": "Ag", "allowed_in": "Raman", "gruneisen_parameter": 1.15, "slope_cm-1_per_GPa": 3.5, "kinetic_energy_and_motion": "O 100%"}, {"frequency_cm-1": 532, "symmetry": "Bu", "allowed_in": "infrared", "gruneisen_parameter": 1.21, "slope_cm-1_per_GPa": 3.8, "kinetic_energy_and_motion": "O 78%, Ge 21%; stretches Ge–O"}, {"frequency_cm-1": 548, "symmetry": "Bg", "allowed_in": "Raman", "gruneisen_parameter": 1.44, "slope_cm-1_per_GPa": 4.7, "kinetic_energy_and_motion": "O 95%; stretches Ge–O"}, {"frequency_cm-1": 561, "symmetry": "Ag", "allowed_in": "Raman", "gruneisen_parameter": 0.85, "slope_cm-1_per_GPa": 2.8, "kinetic_energy_and_motion": "O 89%"}, {"frequency_cm-1": 562, "symmetry": "Au", "allowed_in": "infrared", "gruneisen_parameter": 1.18, "slope_cm-1_per_GPa": 4.0, "kinetic_energy_and_motion": "O 94%; stretches Ge–O"}, {"frequency_cm-1": 602, "symmetry": "Bu", "allowed_in": "infrared", "gruneisen_parameter": 0.98, "slope_cm-1_per_GPa": 3.5, "kinetic_energy_and_motion": "O 92%; stretches Ge–O"}, {"frequency_cm-1": 640, "symmetry": "Ag", "allowed_in": "Raman", "gruneisen_parameter": 0.73, "slope_cm-1_per_GPa": 2.8, "kinetic_energy_and_motion": "O 99%; stretches Ge–O"}, {"frequency_cm-1": 647, "symmetry": "Bg", "allowed_in": "Raman", "gruneisen_parameter": 1.12, "slope_cm-1_per_GPa": 4.3, "kinetic_energy_and_motion": "O 98%; stretches Ge–O"}, {"frequency_cm-1": 648, "symmetry": "Au", "allowed_in": "infrared", "gruneisen_parameter": 0.85, "slope_cm-1_per_GPa": 3.3, "kinetic_energy_and_motion": "O 97%; stretches Ge–O"}, {"frequency_cm-1": 650, "symmetry": "Bu", "allowed_in": "infrared", "gruneisen_parameter": 1.24, "slope_cm-1_per_GPa": 4.8, "kinetic_energy_and_motion": "O 84%, Ge 15%; stretches Ge–O and Zn–O"}, {"frequency_cm-1": 698, "symmetry": "Ag", "allowed_in": "Raman", "gruneisen_parameter": 0.92, "slope_cm-1_per_GPa": 3.8, "kinetic_energy_and_motion": "O 99%; stretches Ge–O and Zn–O"}, {"frequency_cm-1": 699, "symmetry": "Bu", "allowed_in": "infrared", "gruneisen_parameter": 0.81, "slope_cm-1_per_GPa": 3.4, "kinetic_energy_and_motion": "O 97%; stretches Ge–O"}, {"frequency_cm-1": 770, "symmetry": "Ag", "allowed_in": "Raman", "gruneisen_parameter": 1.06, "slope_cm-1_per_GPa": 4.8, "kinetic_energy_and_motion": "O 98%; stretches Ge–O and Zn–O"}], "bulk_modulus_GPa": 168, "percent_change_of_axes_for_1_percent_of_volume": {"a": 0.47, "b": 0.27, "c": 0.25}}, "structure": {"cell": {"a": 9.794, "b": 5.693, "c": 4.926, "beta": 101.47}, "sites": [["Zn", "4i", 0.2929, 0, 0.9027], ["Ge", "2a", 0, 0, 0], ["Ge", "4h", 0, 0.2578, 0.5], ["O", "4i", 0.0993, 0, 0.3664], ["O", "4i", 0.3944, 0, 0.6006], ["O", "8j", 0.1137, 0.2261, 0.8645]], "relaxed_in": "r²SCAN", "starting_structure": "a calculated one from the Alexandria database"}, "ground_state": {"method": "r²SCAN", "program": "dft", "energy_above_hull_meV_per_atom": 34, "magnetic_order": "none"}, "notes_on_the_results": {"notes": ["A separate calculation of its harmonic spectrum, by frozen waves, found no imaginary mode at its own wavevectors.", "The remaining notes are on the crystal's structure and ground state.", "Another structure of this formula, one from the Materials Project in space group P4_332, lies 28 meV per atom below the crystal."]}, "run_times": {"this_property": ["r²SCAN relaxation in a fixed cell, 7 runs (13 atoms, 288 k-points): from 10 s (2 steps) to 56 s (4 steps) on 16 vCPUs (AMD EPYC), summing to 2.4 min.", "r²SCAN DFPT Γ-point phonons with their ground state, 3 runs (13 atoms, 135 k-points): 21 to 51 s each on 16 vCPUs, summing to 1.7 min.", "Together these used 66 vCPU-minutes."]}}